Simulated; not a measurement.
{"step": "Co(C2H4)Cl* → CoCl* + C2H4*", "face": "CoAl(110)", "about": "Part of a network of reactions for the thermal atomic layer deposition of CoAl on itself. The slab was cut from the crystal at rev-vdW-DF2's lattice (a = 2.839 Å), and is 6.2 Å thick, with its lowest 50% of atoms held and Al and Co outermost. It's the face that NiAl and RhAl have lowest in rev-vdW-DF2, and its surface energy is 5% above that of CoAl's own lowest, (210), at the middle of the film's range of chemical potentials. In rev-vdW-DF2's tests of this slab with Cl, CO and an adatom, a finer k-mesh than the energies' moved an energy of adsorption by up to 0.02 eV (0.8%), a wider cell (where the site was the same) by 0.006 eV (0.3%), and more held layers by 0.04 eV (1.9%), where the percentages are of those energies' mean size. The clean slab has no moment in rev-vdW-DF2, but r²SCAN+rVV10 has a magnetic state that is 41 meV an atom lower, which isn't used.", "method": "Plane-wave PAW DFT in our DFT code. rev-vdW-DF2 made the structures and vibrations, from starts that learned potentials proposed, and r²SCAN+rVV10, optB88-vdW and RPBE are single points on those structures. optB88-vdW is close kin to rev-vdW-DF2, so their agreement shows little, and RPBE has no dispersion, so it binds large fragments too weakly. A star marks what is adsorbed. Each fragment is alone in its cell on a clean face, where a film that grows is crowded and rough. Energies are electronic, with no zero-point energy unless they say so. The slab is Al32Co32, with its lowest 32 atoms held, in a cell of 0.91 nm² by 22.5 Å, with a dipole correction. Its k-mesh is 2×2 shifted for structures and 3×3 shifted for energies, which are extrapolated from a Gaussian smearing of 0.2 eV. Each energy had a search for lower electronic states. rev-vdW-DF2's also tested for a magnet, and the other methods have spin only where it found one. Wavenumbers are with the slab held still, so by the reduced mass the stretch of a bond to one of its atoms is too low, by up to about half where that atom is much the lighter. Reactants and products are each at their lowest found, and apart, from runs that aren't among those timed here. Atoms count as bonded within 1.22 times the sum of their covalent radii plus 0.1 Å, and hollows of different stacking aren't told apart.", "search": "The learned potential PET-MAD began 32 scans, and refined the lowest, which it also tried at 24 other places. Another learned potential climbed from 32 copies of the lowest tops. DFT tried 4 of the lowest paths, and a lower one may exist. Moves between sites and conformers are taken to be faster than the step. One calculator jumped between all these structures, which is the likely cause of any warning on its trajectory's energy.", "known_errors": ["Against 15 barriers of small molecules on Ru, Rh, Ir and NiAl, derived from measurements (three are those of functionals that match molecular beams, one of them RPBE), the mean absolute error was 0.41 eV (46% of the mean size) in rev-vdW-DF2, 0.50 (55%) in r²SCAN+rVV10, 0.35 (39%) in optB88-vdW and 0.16 (18%) in RPBE. On average rev-vdW-DF2 put the 7 from the gas 0.56 eV (77%) too low, the 5 splittings on the surface 0.29 eV (31%) too low and the 3 recombinations 0.28 eV (22%) too high. In rev-vdW-DF2, 29 differences between them of over 0.2 eV (0.87 on average) were 58% off, and 86% had the right sign. So rev-vdW-DF2 missed our pass mark (0.2 eV and 25%, with differences under 50% off and 85% right in sign). RPBE met it. Trends between faces are barely tested. No measured case had a halogen, a precursor or a large ligand, or was on Mo or a silicide.", "In all 26 whole reactions that were checked against tabulated enthalpies (of metal halides, carbonyls and RuO₄), all four methods put the way from the gaseous precursor to the film too far uphill, by a mean 1.6 to 1.9 eV a molecule (47% to 57% of the mean size). Their spread doesn't show this error, and how it's shared among the steps is unknown.", "A random 162 steps were searched again on PET-MAD alone, about three times as hard and from another seed. In rev-vdW-DF2 its top was over 0.1 eV lower (about 14% of a typical barrier) in 24, and that much higher in 11. Only 10 of the lower ones were converged saddles that lead to the products, and those were at most 0.5 eV lower.", "As a test of the program alone, VASP made r²SCAN+rVV10 single points on the same structures for 1099 steps of smaller fragments without spin. Its barriers differed from our DFT code's by a mean 0.004 eV (0.6% of their mean size), and by at most 0.03."], "outcome": "The top is a saddle that was converged on DFT's forces, with a negative curvature along its mode. DFT relaxations from its two sides gave the structures before and after it. Those could stop at 0.05 eV/Å, so either may be a shelf and no true minimum.", "top_above_the_reactants_eV": {"rev-vdW-DF2": 0.48, "optB88-vdW": 0.39, "RPBE": -0.11}, "reaction_energy_eV": {"rev-vdW-DF2": -0.34, "optB88-vdW": -0.4, "RPBE": -0.9, "signs": "agree"}, "rates": {"about": "By transition-state theory, at kT/h over the highest in free energy of the top and the two sides, with no tunnelling, diffusion or count of equivalent paths. Where two fragments meet, a constant is per site, and is to be multiplied by both coverages. The adsorbate's atoms vibrate harmonically on a rigid slab, with imaginary modes and those under 50 cm⁻¹ raised to that, which understates the entropy of what is loosely bound.", "°C": [200, 300, 400], "forward": {"rev-vdW-DF2_zero_point_change_to_the_top_eV": 0.0, "rev-vdW-DF2_prefactor_over_the_top_at_300_°C_per_s": "4.2e+13", "log10_rate_constant_per_s": {"rev-vdW-DF2": [8.5, 9.4, 10.1], "r²SCAN+rVV10": [6.7, 8.0, 8.8], "optB88-vdW": [9.4, 10.2, 10.8], "RPBE": [13.0, 13.1, 13.1], "range": [6.3, 5.1, 4.3], "range_without_RPBE": [2.7, 2.2, 2.0]}}, "backward": {"rev-vdW-DF2_zero_point_change_to_the_top_eV": -0.01, "rev-vdW-DF2_prefactor_over_the_top_at_300_°C_per_s": "3.2e+12", "log10_rate_constant_per_s": {"rev-vdW-DF2": [3.9, 5.4, 6.5], "r²SCAN+rVV10": [4.3, 5.8, 6.8], "optB88-vdW": [4.2, 5.7, 6.7], "RPBE": [2.5, 4.2, 5.4], "range": [1.8, 1.6, 1.4], "range_without_RPBE": [0.4, 0.4, 0.3]}}}, "in_rev-vdW-DF2": {"apart": {"Co(C2H4)Cl*": "Co to 2 Al and 2 Co; C to 1 Co; C to 1 Al and 2 Co; H to 1 Co; Cl to 1 Co", "CoCl*": "Co to 2 Al and 2 Co", "C2H4*": "C to 1 Co; C to 1 Al and 2 Co; H to 1 Co"}, "along_the_path": {"before": {"eV_against_the_top_on_the_structures_mesh": -0.44, "parting_Co1–C5_Å": 2.21, "bonded": "Co to 2 Al and 2 Co; C to 1 Al and 2 Co; H to 1 Co; C to 1 Co"}, "top": {"eV_against_the_top_on_the_structures_mesh": 0.0, "parting_Co1–C5_Å": 3.11, "bonded": "Co to 2 Al and 1 Co; C to 1 Al and 2 Co; H to 1 Co; C to 1 Co"}, "after": {"eV_against_the_top_on_the_structures_mesh": -0.23, "parting_Co1–C5_Å": 3.78, "bonded": "Co to 2 Al and 1 Co; C to 1 Al and 2 Co; H to 1 Co; C to 1 Co"}}, "at_the_top": {"bonds_to_the_slab_Å": {"Co1–Co(s)": [2.17], "Co1–Al(s)": [2.38, 2.83], "C2–Co(s)": [2.09, 2.13], "C2–Al(s)": [2.34], "H4–Co(s)": [1.72], "C5–Co(s)": [2.03]}, "own_bonds_Å": {"C2–H3": 1.11, "C2–H4": 1.18, "C2–C5": 1.45, "C5–H6": 1.1, "C5–H7": 1.1, "Co1–Cl8": 2.11}, "bader_charge_e": -1.09, "bader_charges_e": {"Co1": 0.01, "C2": -0.46, "H3": 0.04, "H4": 0.0, "C5": -0.2, "H6": 0.06, "H7": 0.0, "Cl8": -0.54}, "work_function_eV": {"clean": 5.0, "with_it": 5.42}, "d_band_centre_of_the_bonded_atoms_when_clean_eV": -0.72, "moment_of_the_cell_μB": 3.2, "largest_move_of_a_slab_atom_Å": 0.29, "wavenumbers_cm-1": "81i 28 35 125 142 174 205 264 355 411 432 697 760 917 965 1063 1142 1154 1383 1436 2176 2892 2916 3017", "structure_Å": "Co1 0.00 0.00 1.69; C2 -2.43 -2.90 1.56; H3 -1.65 -3.43 2.13; H4 -3.40 -3.57 1.62; C5 -2.69 -1.54 1.97; H6 -2.02 -1.08 2.72; H7 -3.73 -1.27 2.19; Cl8 0.42 0.05 3.76; Al(s) 2.16 0.84 0.07; Al(s) 0.58 -1.50 -0.06; Co(s) -0.28 0.97 -0.22; Al(s) -1.02 -3.81 -0.07; Co(s) -3.52 -3.68 -0.10; Co(s) -1.96 -1.50 0.08"}}, "notes": ["In RPBE the top lies below the reactants or the products, so the barrier is only the rise to the higher of those."], "doubts": ["Some of these results are doubtful; see the notes after them."], "notes_on_the_results": {"doubts": ["CoCl* has a moment, but r²SCAN+rVV10 would make the whole slab a magnet. So that method ran without spin, and its energy includes rev-vdW-DF2's change with spin, of -0.49 eV.", "CoCl* had the program's warning on its electronic state: lower energy magnetic state.", "The top has a moment, but r²SCAN+rVV10 would make the whole slab a magnet. So that method ran without spin, and its energy includes rev-vdW-DF2's change with spin, of -0.49 eV."]}, "run_times": ["a search for a fragment's poses with the learned potential PET-MAD (72 atoms): 351 s on 16 vCPUs (AMD EPYC).", "a search for a step's saddles with the learned potential PET-MAD (72 atoms): 1,089 s on 16 vCPUs (AMD EPYC).", "rev-vdW-DF2 search for a saddle and its ends in our DFT code, with the learned potential PET-MAD choosing the steps, 2 runs (72 atoms): 1,031 to 2,524 s each on 16 vCPUs (Intel Xeon).", "rev-vdW-DF2 relaxation of a slab in our DFT code (64 atoms): 17 s on 16 vCPUs (AMD EPYC).", "rev-vdW-DF2 single point on a slab in our DFT code, with a search for lower electronic states, 4 runs (64 to 72 atoms): 11 to 525 s each on 16 vCPUs (AMD EPYC, Intel Xeon).", "r²SCAN+rVV10 single point on a slab in our DFT code, with a search for lower electronic states, 2 runs (64 to 72 atoms): 62 to 95 s each on 16 vCPUs (AMD EPYC).", "optB88-vdW single point on a slab in our DFT code, with a search for lower electronic states, 2 runs (64 to 72 atoms): 23 to 556 s each on 16 vCPUs (AMD EPYC, Intel Xeon).", "RPBE single point on a slab in our DFT code, with a search for lower electronic states, 2 runs (64 to 72 atoms): 15 to 233 s each on 16 vCPUs (AMD EPYC, Intel Xeon).", "searches for saddles and their ends with a learned potential, and not DFT (72 atoms): 29 s on one shared H100.", "rev-vdW-DF2 force constants of an adsorbate by finite differences in our DFT code, 2 runs (72 atoms): 355 to 387 s each on 16 vCPUs (AMD EPYC)."]}